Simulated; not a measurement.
{"formula": "HgCd3Cl8", "space_group": "R-3m", "property": "point defect", "of": {"defect": "interstitial H"}, "method": {"name": "HSE06 supercell at one k-point, with the atoms held where r²SCAN+rVV10 left them after a search in PBEsol, and corrected for its size", "program": "VASP 6.6.1, with our DFT code for the band gap and the permittivities, and pydefect 0.10.1 for the correction", "known_error": "Hydrogen's levels were 0.09 eV from measured ones on average in eight semiconductors, though in wide gaps it came out deep where a shallow state is also seen."}, "notes": ["Charges from +1 to −1 were calculated, in a supercell of 48 atoms whose images lie 10.6 Å apart. There, at one mean-value k-point, away from Γ, VASP relaxed eleven defect structures with PBEsol, and then, with r²SCAN+rVV10, the best at each charge that the defect held. A relaxation stops, often at its first step in the second functional, once it is predicted to gain under 4 meV more in the first or 8 meV in the second, and that gain is counted. One that runs out of steps may have up to 50 meV left. The size correction (after Kumagai and Oba) uses a static permittivity of 4.0 to 8.5 by axis.", "Only its likeliest places were calculated, so a lower one may have been missed. Only the nearest neighbours are listed, so longer bonds may be left out.", "The remaining notes are on the crystal's structure and ground state.", "The gap of a halide in r²SCAN+rVV10 is typically 25 to 35% too narrow, by our tests."], "caution": "Some of these results are doubtful; see the notes after them.", "structure": {"cell": {"a": 7.7, "c": 17.432}, "sites": [["Hg", "3a", 0, 0, 0], ["Cd", "9e", 0.5, 0, 0], ["Cl", "6c", 0, 0, 0.2511], ["Cl", "18h", 0.1641, 0.8359, 0.5838]], "relaxed_in": "r²SCAN+rVV10", "starting_structure": "a calculated one from the Alexandria database"}, "values": {"host_band_gap_eV": 3.78, "stable_charges": null, "transition_levels": [{"charges": "+1/-1", "above_valence_band_eV": null, "below_conduction_band_eV": null}]}, "ground_state": {"method": "r²SCAN+rVV10", "program": "our DFT code", "energy_above_hull_meV_per_atom": 8, "magnetic_order": "none"}, "notes_on_the_results": {"notes": ["VASP then ran HSE06 on four of the defect's structures and on the perfect cell, with the atoms held. Those are the states that were stable in r²SCAN or might become so, and the hybrid hasn't tested any other charge. The valence-band top is the perfect cell's highest level, moved by r²SCAN's step from its k-point to the true top, and the gap of 3.8 eV is HSE06's by our DFT code. These values leave out spin–orbit coupling, which narrows the ground state's gap by 0.04 eV.", "As the Fermi level rises through the gap, the defect's charge seems to go from +1 to −1. (+1/−1) isn't settled: at a charge of 0, the study in r²SCAN, with self-interaction taken out, traps its electron, and the hybrid binds it less than that study does, and by under 0.6 eV if at all, on a structure from that study. Whatever that state's energy, the charges +1 and −1 cross 2.82 eV above the valence-band top and 0.96 eV below the conduction-band bottom, so the donor level is at least that deep. The charge of −1 may not be stable at all, since the state at a charge of 0 may lie lower.", "Counting from the valence-band top, the study from r²SCAN+rVV10's energies, in the same gap, has (+1/−1) at 2.69 eV.", "At a charge of +1, it has 1 Cl at 1.40 Å. At a charge of −1, it has 1 Hg at 1.62 Å.", "These further numbers aren't settled. A state at a charge of 0 isn't counted, since a carrier is bound less than in r²SCAN with its self-interaction taken out. If it is counted, then by HSE06's own states, at +1, 0 and −1, the metastable (+1/0) lies 0.58 eV below the conduction-band bottom.", "HSE06 often makes so wide a gap too narrow, by a few tenths of an eV or, in the widest, by over 2 eV, so levels may lie further from one edge or both than is given, and one just inside the true gap may be missed."]}, "run_times": {"this_property": ["Our DFT code, r²SCAN single point, 2 runs (12 atoms): 9 s (50 k-points) and 17 s (5×5×5 k-mesh) on 4 vCPUs (Intel Xeon).", "Our DFT code, r²SCAN single point with band energies, 3 runs (12 atoms): from 5 s (50 k-points, bands at 4 k-points) to 10 s (50 k-points, bands at 49 k-points) on 4 vCPUs, summing to 23 s.", "Our DFT code, HSE06 single point with band energies (12 atoms, 50 k-points, bands at 1 k-point): 35 s on 16 vCPUs (AMD EPYC).", "Our DFT code, r²SCAN DFPT Γ-point phonons, permittivity and Born charges with their ground state (12 atoms, 4×4×4 k-mesh, further k-points of its own for the field's response): 29 s on 16 vCPUs (AMD EPYC).", "pydefect, finite-size charge corrections, 17 runs: 2 to 4 s each on 4 vCPUs, summing to 40 s.", "Its runs, timed or not, include those on the perfect crystal, and the semilocal search for the defect's structures."]}}